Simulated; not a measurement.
{"formula": "C10H8AgN3O2", "space_group": "P2/c", "property": "lattice thermal conductivity", "of": {"temperature_K": 300}, "method": {"name": "harmonic phonons by finite displacements in r²SCAN+rVV10", "program": "Our DFT code for the forces and phonopy 4.13 for the interpolation, with our own scripts for the force constants and sums", "known_error": "In our tests of r²SCAN, 11 of 136 crystals with a measured structure had an imaginary mode, and in 7 crystals whose lowest mode was at 20i to 73i cm⁻¹, VASP's lay within 9 cm⁻¹ of it."}, "notes": ["Wavevectors q are in the reciprocal axes of the conventional cell.", "The remaining notes are on the crystal's structure and ground state.", "r²SCAN+rVV10 puts Cu's and Ag's filled d levels too high, so such a compound's gap is typically 0.6 to 1.1 eV too narrow, and can close."], "caution": "Some of these results are doubtful; see the notes after them.", "values": {"conductivity_W_per_m_K": null}, "structure": {"cell": {"a": 7.337, "b": 5.896, "c": 11.47, "beta": 108.52}, "sites": [["Ag", "2e", 0, -0.0019, 0.25], ["C", "4g", 0.203, 0.1611, 0.5165], ["C", "4g", 0.3008, 0.2002, 0.9903], ["C", "4g", 0.3212, 0.1676, 0.6376], ["C", "4g", 0.4229, 0.2086, 0.1102], ["C", "4g", 0.4354, 0.0208, 0.1862], ["O", "4g", 0.1419, 0.4092, 0.2448], ["N", "2e", 0, 0.5224, 0.25], ["N", "4g", 0.1922, 0.0187, 0.9434], ["H", "4g", 0.1111, 0.3036, 0.4759], ["H", "4g", 0.2882, 0.3424, 0.9281], ["H", "4g", 0.3186, 0.3163, 0.6929], ["H", "4g", 0.5122, 0.3562, 0.1435]], "relaxed_in": "r²SCAN+rVV10", "starting_structure": "a measured one from the Crystallography Open Database"}, "ground_state": {"method": "r²SCAN+rVV10", "program": "our DFT code", "energy_above_hull_meV_per_atom": 364, "magnetic_order": "none"}, "notes_on_the_results": {"notes": ["No conductivity was calculated, since the Boltzmann equation needs every phonon to be real.", "There are imaginary modes at 8 of the 8 wavevectors that were calculated. The lowest calculated mode is 46i cm⁻¹ at q = (0, 1/2, 0). It has 65% of its kinetic energy on N, 22% on O and 10% on C. N moves furthest. So the crystal would distort at 0 K, unless zero-point motion prevents it. Heat can make such a structure stable, which harmonic phonons can't show.", "The remaining notes are on the crystal's structure and ground state.", "Its volume ends 5% smaller than in the measured structure from which it began. The calculation leaves out thermal and zero-point expansion."]}, "run_times": {"this_property": ["Our DFT code, r²SCAN+rVV10 single point, 330 runs: from 10 s (48 atoms, 64 k-points) to 98 s (96 atoms, 32 k-points) on 16 vCPUs, summing to 3.8 h.", "Our DFT code, r²SCAN DFPT permittivity and Born charges with their ground state (48 atoms, 48 k-points, further k-points of its own for the field's response): 83 s on 16 vCPUs (Intel Xeon).", "phonopy, phonon spectrum and thermal properties from given force constants (48 atoms): 19 s on 4 vCPUs (AMD EPYC).", "phonopy, phonon density of states from given force constants (48 atoms): 6 s on 4 vCPUs (AMD EPYC).", "Together these used 60 vCPU-hours."]}}